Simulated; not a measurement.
{"step": "Ge–H + HCl → Ge–Cl + H₂", "site": "a dangling bond on Ge, backed by three Ge", "place": "0.9 Å into the Ge from interface 1, Ge(001) under GeO₂", "stack": "GeO₂ on Ge(001)", "series": ["a molecule that takes the H off one passivated site (at H98, a dangling bond on Ge, backed by three Ge) in a stack of GeO₂ on Ge(001), by the molecule", "the step X–H + HCl → X–Cl + H₂ (X is the site's own atom), at the dangling bonds in a stack of GeO₂ on Ge(001)"], "model": "The clean cell has 193 atoms and is 11.4 × 11.4 Å in the plane. It repeats 18 Å of Ge and 11 Å of amorphous GeO₂, with no vacuum. In the plane the Ge has r²SCAN's lattice constant (a = 5.677 Å). The film is one small, fully bonded network of about 3.6 g/cm³, which stands in for the glass. The channel's atoms with one, two and three bonds to O number 4, 4 and 0 at interface 1, and 1, 4 and 3 at interface 2. The cell is one of 48 networks that were annealed by switching bonds under a model of springs, with six H atoms on chosen sorts of site. The learned potential PET-MAD relaxed the lowest, and r²SCAN chose among eight for a low energy, a clean gap, a small field in the channel and a usual density. The cell was aged until 47 anneals and pushes with PET-MAD proposed nothing that r²SCAN put 0.01 eV lower. r²SCAN then relaxed its atoms and its period. A real interface has many local structures, and this is only one.", "method": "Plane-wave PAW DFT in our DFT code, with waves that fade out about a cutoff of 510 eV and end at 561, the one k-point (¼, ¼, ¼) and 0.01 eV of Gaussian smearing. A model of springs sketched routes for this step, with its possible partners and the sides from which they meet. A learned potential followed those, and proposed 2 routes. The meta-GGA r²SCAN took a single point at each one's top, and relaxed the ends of each, with all atoms free in a fixed lattice. It ran a climbing-image nudged elastic band of five inner images on 2 of them, and the one with about the lowest top is given, with a preference for the named bonds and for low ends. The screened hybrid HSE06 then relaxed that route's ends and band again. The values in the double range-separated hybrid HISS are single points on HSE06's structures. The values in r²SCAN+rVV10 and the GGA RPBE are single points on r²SCAN's structures. The periodic images of each stage's fitted dipole are removed by this study's own model of layered dielectrics. Every functional's start, top and end were solved with a search for lower electronic states. This is one step at one site of one model, and another mechanism can be lower. The energies have no vibrations, tunnelling or temperature.", "known_errors": "Against 10 measured activation energies of H₂'s reaction with dangling bonds and of the H's loss, with zero-point terms, HSE06 was 0.35 eV off on average (16% of their size). That missed our marks, but beat predicting no change between like cases. The others' mean misses were: HISS 0.36 eV (17%), r²SCAN 0.39 eV (18%). At the Si and Ge of a channel, its barriers counted from H₂ in the gas were on average 0.33 eV too low (21%), and its energies to free an H atom 0.48 eV too high (18%). Some of the measured barriers count from H₂ dissolved in the oxide, which could move that first error by 0.1 eV (6%) either way. Those are all in Si, SiGe, SiC or SiO₂, and no other material's, passivant's or step's energy was checked. In 162 cases drawn at random, a wider search from another seed found a top over 0.1 eV lower in r²SCAN for 11, by up to 1.05 eV (65% of its barrier). In 124 cases, VASP's r²SCAN barrier on the same structures differed by 0.01 eV on average (0.9%). A site alone was relaxed once from the clean stack's structure, with no search for lower forms. ", "conventions": "The reaction energy is the end's less the start's. Each is this route's own local minimum, with the reactants or the products side by side, and their lowest form can lie well under it. Atoms keep their numbers in the clean stack, but for added ones and the site's own H, which follow those, and z runs across the layers. Each near atom is given in one periodic image, so a bond may cross the cell's edge. An IAO charge is an atom's charge in our DFT code's intrinsic atomic orbitals.", "bonds_in_HSE06": {"broken": ["Ge93–H194", "Cl195–H196"], "formed": ["Ge93–Cl195", "H194–H196"]}, "barrier_eV": {"HSE06": 1.72, "HISS": 1.89, "r²SCAN": 1.67, "r²SCAN+rVV10": 1.67, "RPBE": 1.57}, "reverse_barrier_eV": {"HSE06": 1.15, "HISS": 1.28, "r²SCAN": 1.07, "r²SCAN+rVV10": 1.06, "RPBE": 1.0}, "reaction_energy_eV": {"HSE06": 0.57, "HISS": 0.61, "r²SCAN": 0.6, "r²SCAN+rVV10": 0.61, "RPBE": 0.57}, "eV over the neutral passivated site alone and HCl in the gas": {"start": {"HSE06": 0.5, "HISS": 0.4, "r²SCAN": 0.21, "r²SCAN+rVV10": -0.11, "RPBE": 1.06}, "top": {"HSE06": 2.22, "HISS": 2.29, "r²SCAN": 1.88, "r²SCAN+rVV10": 1.57, "RPBE": 2.63}, "end": {"HSE06": 1.07, "HISS": 1.01, "r²SCAN": 0.81, "r²SCAN+rVV10": 0.51, "RPBE": 1.63}}, "eV over the neutral passivated site alone and H₂ in the gas": {"start": {"HSE06": 0.19, "HISS": 0.11, "r²SCAN": 0.13, "r²SCAN+rVV10": 0.03, "RPBE": 0.49}, "top": {"HSE06": 1.91, "HISS": 2.01, "r²SCAN": 1.8, "r²SCAN+rVV10": 1.71, "RPBE": 2.07}, "end": {"HSE06": 0.76, "HISS": 0.73, "r²SCAN": 0.73, "r²SCAN+rVV10": 0.64, "RPBE": 1.07}}, "reaction_energy_between_the_separated_parts_eV": {"HSE06": 0.31, "HISS": 0.28, "r²SCAN": 0.08, "r²SCAN+rVV10": -0.14, "RPBE": 0.57}, "agreement_of_the_functionals": {"spread_of_the_barrier": "0.32 eV, or 19% of HSE06's barrier", "all_give_the_reaction_energy_one_sign": true}, "paths": {"HSE06": {"distance_along_it_angstrom": [0.0, 1.59, 2.91, 4.68, 6.0, 7.34, 9.24], "uncorrected_energy_eV": [0.0, 0.08, 0.19, 0.31, 0.43, 1.72, 0.57], "lengths_angstrom": {"Ge93–H194": [1.53, 1.53, 1.52, 1.52, 1.53, 1.8, 2.62], "Ge93–Cl195": [5.21, 4.93, 3.9, 3.49, 3.14, 2.67, 2.18], "H194–H196": [4.97, 3.57, 3.15, 2.18, 1.88, 0.9, 0.75], "Cl195–H196": [1.3, 1.29, 1.3, 1.29, 1.31, 1.72, 2.31]}}, "r²SCAN": {"distance_along_it_angstrom": [0.0, 1.45, 2.8, 4.33, 5.71, 7.1, 8.98], "uncorrected_energy_eV": [0.0, 0.08, 0.2, 0.33, 0.43, 1.67, 0.6], "lengths_angstrom": {"Ge93–H194": [1.53, 1.53, 1.52, 1.52, 1.53, 1.8, 2.62], "Ge93–Cl195": [5.15, 4.9, 3.89, 3.5, 3.16, 2.68, 2.19], "H194–H196": [4.9, 3.65, 3.14, 2.32, 1.93, 0.9, 0.75], "Cl195–H196": [1.31, 1.3, 1.3, 1.29, 1.32, 1.73, 2.32]}}}, "hydrogen's_vibrations_in_r²SCAN": {"moving_atoms_with_all_others_held": ["H194", "H196"], "harmonic_modes_per_cm": {"start": [511, 553, 562, 640, 2103, 2487], "top": ["787i", 277, 917, 957, 1256, 2227], "end": [332, 359, 481, 618, 808, 4247]}, "zero_point_energy_to_add_eV": {"barrier": {"H": -0.076, "D": -0.054}, "reverse_barrier": {"H": -0.075, "D": -0.053}, "reaction_energy": {"H": -0.001, "D": -0.001}}}, "rates": {"about": "Estimates as (kT/h) exp(−barrier/kT), with any zero-point term above, and with no entropy or tunnelling. They are for atoms that already lie as at that end, so the supply of a reactant isn't in them. A barrier under 0.15 eV has none, nor has a path with no top between its ends, or an end that is held or that lies over a dip. The isotope ratio is from the harmonic partition functions of the modes above. An error of 0.1 eV is a factor of 18 at 125 °C, and of 6 at 400 °C.", "forward at 125 °C": {"log10_per_second": {"HSE06": -7.9, "HISS": -10.0, "r²SCAN": -7.3, "r²SCAN+rVV10": -7.3, "RPBE": -6.0}, "spread_in_decades": 4.0, "rate_over_that_with_D_for_every_moving_H": 2.2}, "forward at 400 °C": {"log10_per_second": {"HSE06": 0.8, "HISS": -0.4, "r²SCAN": 1.2, "r²SCAN+rVV10": 1.2, "RPBE": 2.0}, "spread_in_decades": 2.4, "rate_over_that_with_D_for_every_moving_H": 1.8}, "reverse at 125 °C": {"log10_per_second": {"HSE06": -0.7, "HISS": -2.3, "r²SCAN": 0.3, "r²SCAN+rVV10": 0.5, "RPBE": 1.2}, "spread_in_decades": 3.5, "rate_over_that_with_D_for_every_moving_H": 2.7}, "reverse at 400 °C": {"log10_per_second": {"HSE06": 5.1, "HISS": 4.1, "r²SCAN": 5.7, "r²SCAN+rVV10": 5.8, "RPBE": 6.2}, "spread_in_decades": 2.1, "rate_over_that_with_D_for_every_moving_H": 2.2}}, "electrons_in_HSE06": {"gap of Ge, eV": 0.67, "start": {"iao_charges": {"H194": 0.01, "Cl195": -0.2, "H196": 0.24, "Ge93": 0.02}, "localised orbitals over the valence edge of Ge": [{"eV": -3.06, "spin": "both", "filling": 1.0, "largest_shares": {"Cl195": 0.43}}, {"eV": -2.92, "spin": "both", "filling": 1.0, "largest_shares": {"Cl195": 0.28, "O186": 0.05}}]}, "top": {"iao_charges": {"H194": -0.08, "Cl195": -0.41, "H196": 0.18, "Ge93": 0.26}, "localised orbitals over the valence edge of Ge": [{"eV": -2.77, "spin": "both", "filling": 1.0, "largest_shares": {"Cl195": 0.29}}]}, "end": {"iao_charges": {"H194": -0.03, "Cl195": -0.24, "H196": 0.05, "Ge93": 0.22}}}, "ends_in_HSE06": {"start": [{"atom": "H194", "bonds_angstrom": {"Ge93": 1.528}}, {"atom": "Cl195", "bonds_angstrom": {"H196": 1.303}}, {"atom": "H196", "bonds_angstrom": {"Cl195": 1.303}}, {"atom": "Ge93", "bonds_angstrom": {"H194": 1.528, "Ge87": 2.408, "Ge97": 2.435, "Ge82": 2.457}, "bond_angles_degrees": [106.3, 108.0, 108.8, 109.7, 111.6, 112.3]}], "end": [{"atom": "H194", "bonds_angstrom": {"H196": 0.751}}, {"atom": "Cl195", "bonds_angstrom": {"Ge93": 2.183}}, {"atom": "H196", "bonds_angstrom": {"H194": 0.751}}, {"atom": "Ge93", "bonds_angstrom": {"Cl195": 2.183, "Ge87": 2.417, "Ge97": 2.418, "Ge82": 2.5}, "bond_angles_degrees": [85.5, 107.1, 108.1, 113.8, 118.7, 122.5]}]}, "near_atoms_in_HSE06_angstrom": {"start": {"H196": [1.48, -1.44, 4.53], "H194": [-0.24, -0.18, 0.04], "Cl195": [0.34, -1.87, 4.07], "Ge93": [-1.14, -1.04, -0.85], "O182": [1.29, 1.35, 0.6], "Ge94": [1.78, 2.05, -0.95], "Ge127": [1.04, 2.22, 2.09], "Ge87": [0.15, -2.32, -2.43], "Ge82": [-2.64, 0.44, -2.11], "Ge97": [-2.44, -2.45, 0.64], "Ge86": [2.9, 0.42, -2.37], "O134": [-3.2, -1.14, 1.53], "O133": [0.84, 1.18, 3.46], "Ge85": [0.1, 3.32, -2.2], "O139": [-1.74, 0.24, 3.47], "O150": [1.33, -3.37, 0.42], "Ge78": [1.46, -0.86, -3.86], "Ge77": [-1.31, 1.89, -3.62], "O183": [-1.56, -3.44, 1.82], "O146": [2.76, -2.54, 2.76], "Ge118": [-3.25, -0.55, 3.16], "Ge112": [-0.64, 1.2, 4.4], "Ge69": [0.04, 0.56, -5.18], "Ge79": [-1.38, -3.81, -3.61], "O188": [4.31, -0.23, 3.23], "O157": [-0.28, 0.77, 6.03], "O152": [2.82, -0.8, 5.53], "O186": [-1.63, -3.88, 4.85], "Ge114": [4.06, 0.23, 4.88], "Ge108": [-0.62, -0.66, 6.95], "O142": [0.78, -1.68, 7.09], "Ge103": [2.4, -1.02, 7.24]}, "top, those over 0.1 Å from the start": {"H196": [0.0, 0.0, 0.0], "H194": [-0.29, 0.35, -0.78], "Cl195": [0.15, -1.15, 1.27], "Ge93": [-1.29, -1.13, -0.98], "O182": [1.36, 1.48, 0.62], "Ge94": [1.8, 2.16, -0.95], "Ge82": [-2.75, 0.46, -2.19], "Ge97": [-2.53, -2.46, 0.69], "O139": [-1.63, -0.07, 3.71], "O150": [1.37, -3.81, 0.34], "O183": [-1.78, -3.53, 1.88], "O146": [2.58, -2.48, 2.7], "O152": [2.91, -0.87, 5.5], "O186": [-1.5, -3.75, 4.86], "O142": [0.75, -1.76, 6.9], "Ge103": [2.37, -1.09, 7.15]}, "end, those over 0.1 Å from the start": {"H196": [0.22, 0.51, -1.05], "H194": [0.13, 0.61, -1.79], "Cl195": [-0.19, -0.74, 0.85], "Ge93": [-1.38, -1.33, -0.88], "O182": [1.45, 1.53, 0.59], "Ge94": [1.88, 2.23, -0.96], "Ge97": [-2.7, -2.6, 0.69], "O134": [-3.34, -1.19, 1.53], "O133": [0.8, 1.09, 3.35], "O139": [-1.64, -0.17, 3.64], "O150": [1.28, -3.64, 0.36], "O183": [-1.81, -3.52, 1.91], "O146": [2.48, -2.39, 2.67], "Ge112": [-0.64, 1.06, 4.34], "O157": [-0.19, 0.69, 5.97], "O152": [2.93, -0.93, 5.51], "O186": [-1.52, -3.78, 4.86], "O142": [0.75, -1.8, 6.89], "Ge103": [2.36, -1.12, 7.15]}}, "other_routes_in_r²SCAN": ["Its top lies 0.36 eV under the given one's, and in it O182–H196 also breaks and Cl195–H196 doesn't change as named."], "run_times": ["r²SCAN relaxation in our DFT code (193 atoms): 119 s on 16 vCPUs (AMD EPYC).", "r²SCAN single point with a search for lower states in our DFT code, 5 runs (193 to 195 atoms): 159 to 367 s each on 16 vCPUs (AMD EPYC, Intel Xeon).", "sketches of the reaction's routes from a model of springs: 4 s on 2 vCPUs (AMD EPYC).", "searches for saddles and their ends with a learned potential, and not DFT (195 atoms): 27 s on one shared H100.", "r²SCAN single point in our DFT code, 2 runs (195 atoms): 117 to 221 s each on 16 vCPUs (Intel Xeon, Intel Xeon Platinum 8488C).", "r²SCAN relaxation of a reaction's end in our DFT code, 5 runs (193 to 195 atoms): 131 to 365 s each on 16 vCPUs (AMD EPYC, Intel Xeon).", "r²SCAN elastic band in our DFT code, 2 runs (195 atoms): 669 to 737 s each on 32 vCPUs (AMD EPYC).", "HSE06 relaxation in our DFT code (193 atoms): 317 s on 32 vCPUs (AMD EPYC).", "HSE06 single point with a search for lower states in our DFT code (193 atoms): 48 s on one H200.", "HSE06 relaxation of a reaction's end in our DFT code, 2 runs (195 atoms): 213 to 255 s each on 32 vCPUs (AMD EPYC).", "HSE06 elastic band in our DFT code (195 atoms): 4,467 s on 32 vCPUs (Intel Xeon).", "HSE06 single point with a search for lower states in our DFT code, 3 runs (195 atoms): 905 to 1,671 s each on 32 vCPUs (AMD EPYC, Intel Xeon).", "HSE06 relaxation of a reaction's end in our DFT code (193 atoms): 24 s on one H100.", "HSE06 single point with a search for lower states in our DFT code (193 atoms): 44 s on one H100.", "HISS single point with a search for lower states in our DFT code, 3 runs (195 atoms): 771 to 1,380 s each on 32 vCPUs (AMD EPYC 9755, Intel Xeon).", "HISS single point with a search for lower states in our DFT code (193 atoms): 60 s on one H200.", "HISS single point with a search for lower states in our DFT code (193 atoms): 59 s on one H100.", "RPBE single point with a search for lower states in our DFT code, 5 runs (193 to 195 atoms): 119 to 245 s each on 16 vCPUs (AMD EPYC, AMD EPYC 9755, Intel Xeon).", "r²SCAN+rVV10 single point with a search for lower states in our DFT code, 5 runs (193 to 195 atoms): 148 to 829 s each on 16 vCPUs (AMD EPYC, Intel Xeon).", "r²SCAN displacements of hydrogen in our DFT code, 3 runs (195 atoms): 452 to 1,677 s each on 16 vCPUs (AMD EPYC, Intel Xeon)."]}